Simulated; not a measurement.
{"property": "capture of carriers at a defect's level", "host": "β-Si₃N₄", "formula": "Si3N4", "space_group": "P6_3/m", "defect": "C on a site of Si", "symbol": "C_Si", "level": "(0/-1)", "series": ["Capture at the levels of C_Si in β-Si₃N₄", "Capture at the (0/-1) level of C_Si in β-Si₃N₄, alone and with a neighbouring defect", "Capture at the (0/-1) level of defects on a site of Si in β-Si₃N₄", "Capture at the (0/-1) level of C on a cation's site, in several hosts"], "method": "Every value is calculated by DFT, and not measured, in our plane-wave PAW DFT code. Each is under its method's name: the screened hybrid HSE06; DD-r²SCAN, which is r²SCAN with a share of 1/ε∞ = 0.248 of unscreened exact exchange; the middle-range hybrid HISS; or plain r²SCAN, whose gap is too narrow. The cell has 168 sites, on r²SCAN's lattice, with one mean-value k-point and smooth cutoffs centred on 480 eV (HSE06 and HISS) and 510 eV (DD-r²SCAN and r²SCAN). Each charge's start came from a search of many sites, shapes and spins in r²SCAN and HSE06, on an earlier build. HSE06 relaxed those starts. To find two states that a downhill path joins, one charge's structure is then given the other charge and relaxed. Each method relaxed both states at those spins, and followed each along the line through the minima, with closed shells kept unpolarised. Lower electronic states were searched for at both minima's structures, and not at the other points. The points take a looser SCF tolerance than the default, which moved a test's energy by under 0.2 meV. Where the carrier leaves its orbital on the defect, the difference of the two curves is extended as a straight line. Levels have Kumagai and Oba's correction (Phys. Rev. B 89, 195205), and count from that method's own band edges. The ions beyond the cell are added, as a second vibration that a point charge displaces, to the relaxation energies, Huang–Rhys factors, light, barriers and cross-sections. Cross-sections follow Alkauskas, Yan and Van de Walle (Phys. Rev. B 90, 075202), on each method's anharmonic curves. All take HSE06's electron–phonon coupling with the bands within 26 meV of the edge, uncorrected for the cell's charge, and a point charge's Sommerfeld factor at HSE06's harmonic mean mass. That analysis is by our own code. There is no spin–orbit coupling, dispersion term, vibrational entropy or narrowing of the gap by vibrations.", "lab_check": {"result": "This kind missed most of the marks that were set before it was compared with measurements. Only its levels passed. The figures are HSE06's, mostly for Si, Ge and GaN, and no gate oxide or silicon nitride was checked.", "levels": "Passed in HSE06 and DD-r²SCAN, and missed in the other two. 55 of 57 were found, and missed by 0.13 eV on average (10% of the gap), and by up to 0.67. DD-r²SCAN's missed by 0.13, HISS's by 0.18 and r²SCAN's by 0.28. Differences within a host missed by 0.14 eV, which is 90% of their mean size, though those over 0.2 eV had the right sign in 93% of pairs. The only three in oxides (Ga₂O₃ and ZnO) were all about 0.4 eV too shallow (34 to 71% of their depth). HSE06's gaps of GaN and AlN are 8% too narrow, and the other hybrids' 5 to 16% too wide. Oxides' gaps may be further off.", "relaxation_energies": "Missed. 20 were too large by 0.17 eV on average (53% of the measured mean), as an offset and not a factor, and the other hybrids' were larger still. In GaN about 0.07 eV of that comes from how the measured ones are defined. Changes within a host were good to 28%, and those over 0.1 eV had the right sign in 96% of pairs. Ten phonon energies were 37% too low, largely as they leave out the ions beyond the cell.", "light": "Missed. All 16 energies were too low, by 0.45 eV on average (17%; DD-r²SCAN's missed by 12% and HISS's by 11%) and by up to 1.3 in ZnO, though changes over 0.2 eV within a host all had the right sign. Ten widths in GaN were within 11% on average, but their order was unreliable.", "cross_sections": "Missed badly. 30 of 44 got a value. The 16 that release under three times their relaxation energy were off by a median factor of 10, and by up to 10⁵. The other 14 were off by a median factor of about 6,000, and by up to 10¹⁰ or more, nearly all too low, as were all 7 at attractive centres.", "barriers": "Missed. The cross-sections' own had a value for only 11, which missed by 0.02 eV on average, or as much as their size. Of the 16 classical barriers on the curves, 8 were under 0.1 eV, and the rest were 0.12 to 2.3 eV. So a high barrier or a small cross-section here doesn't show that the real capture is slow."}, "known_error": "A random sample, of 69 levels of 25 defects, was repeated in HSE06 in a cell about twice as large, at one k-point. In gaps over 2 eV the levels moved by 0.3% of the gap on average, the relaxation energies by 1.5% of their mean and the barriers by 5% of theirs. In narrower gaps those were 1.3%, 7% and 27%, the last mostly in a few cases. Cross-sections typically moved under twofold, but at worst by over 10⁵ (in Ge). By the later, fuller set of those repeats, about one in nine distances between the minima, and one in seven Huang–Rhys factors, moved by 10% or more. Searching 26 crossings in all coordinates changed their barriers by about 20% of their mean, and lowered 5 by over 0.1 eV. In a small cell, VASP's HSE06 repeated 172 sums of the two relaxation energies to 0.3% of their mean in the wider gaps, and to 0.5% in the narrower. In one more it ended in another electronic state, and was 55% higher. A barrier that rests on an extended curve is rough. Searching 61 defects again, with three times the random moves, found a lower state at 7 of their 183 stable charges (4%).", "definitions": "Q is the mass-weighted distance along the straight line from the higher charge's minimum (x = 0) to the lower's (x = 1). A charge's relaxation energy is its energy at the other's structure above its own minimum. Its phonon energy is from the cell's curvature along Q about that minimum, and its Huang–Rhys factor counts the phonons in its relaxation. A barrier on the curves is the least classical energy at which the two states meet, with the carrier at its band's edge. Tunnelling or a crossing off the line can make a real activation energy far lower, and a repulsive centre's field adds to it. Marcus's is (released − λ)²/4λ, for the mean relaxation energy λ, where the two are within twofold. A capture is inverted if it releases more than the final charge's relaxation energy. Light's energies are vertical ones, between the level and that band's edge. They're given where they lie in the gap and both charges keep the carrier on the defect, and don't show that it glows. A width is at half height, for a Gaussian. It takes one vibration along the line for all those in the cell, and so is narrower than they would give wherever soft and stiff ones both take part. A cross-section is for direct capture by many phonons alone, into one final structure, and is the coefficient over √(3kT/m), with the density-of-states mass. It leaves out capture through excited or hydrogen-like states, other vibrations, Auger capture and light, so a real one can be far larger. The carrier is taken to be in its band, though many oxides trap holes by themselves. A host's atom between the sites, with an empty site beside it, has sometimes just swung aside by about 1 Å, with its bonds whole. A small v is a vacancy.", "notes_with_values_in_HSE06_unless_they_name_another_method": ["Some of these results are doubtful; see the notes after them."], "band_gap_eV": {"HSE06": 5.77, "DD-r²SCAN": 6.95, "HISS": 6.62, "r²SCAN": 4.99}, "level_above_valence_band_eV": {"HSE06": 4.3, "DD-r²SCAN": 4.64, "HISS": 4.71, "r²SCAN": 3.54}, "distance_between_the_minima_u½Å": {"HSE06": 3.26, "DD-r²SCAN": 3.29, "HISS": 3.36, "r²SCAN": 3.16}, "longest_move_of_an_atom_Å": {"HSE06": 0.49, "DD-r²SCAN": 0.48, "HISS": 0.49, "r²SCAN": 0.47}, "part_of_each_relaxation_energy_from_ions_beyond_the_cell_eV": 0.21, "states": [{"charge": 0, "net_spin_μB": 0, "structure_in_HSE06": "One C lies on a 4-fold site of Si, with 4 N at 1.52 to 1.53 Å.", "relaxation_energy_eV": {"HSE06": 1.68, "DD-r²SCAN": 1.67, "HISS": 1.81, "r²SCAN": 1.49}, "phonon_energy_meV": {"HSE06": 75, "DD-r²SCAN": 74, "HISS": 78, "r²SCAN": 70}, "Huang_Rhys_factor": {"HSE06": 21.0, "DD-r²SCAN": 21.0, "HISS": 22.0, "r²SCAN": 20.0}}, {"charge": -1, "net_spin_μB": 1, "structure_in_HSE06": "One C lies 0.50 Å from a 4-fold site of Si, with 3 N at 1.44 to 1.46 Å.", "relaxation_is_a_rough_one_from_an_extended_curve_in": "HSE06 and r²SCAN", "relaxation_energy_eV": {"HSE06": 2.21, "DD-r²SCAN": 2.02, "HISS": 2.04, "r²SCAN": 1.94}, "phonon_energy_meV": {"HSE06": 41, "DD-r²SCAN": 43, "HISS": 44, "r²SCAN": 42}, "Huang_Rhys_factor": {"HSE06": 50.0, "DD-r²SCAN": 43.0, "HISS": 43.0, "r²SCAN": 43.0}}], "electron_capture": {"reaction": "C_Si(0) + e⁻ → C_Si(-1)", "centre": "neutral", "energy_released_eV": {"HSE06": 1.47, "DD-r²SCAN": 2.31, "HISS": 1.92, "r²SCAN": 1.45}, "barrier_rests_on_an_extended_curve_in": "HSE06, DD-r²SCAN, HISS and r²SCAN", "barrier_on_the_curves_eV": {"DD-r²SCAN": 0.01, "HISS": "0.0 to 0.1, by where the extension begins", "r²SCAN": 0.07}, "Marcus's_barrier_eV": {"HSE06": 0.03, "DD-r²SCAN": 0.03, "HISS": 0.0, "r²SCAN": 0.01}, "emitted_light_eV": {"DD-r²SCAN": 0.29}, "absorbed_light_that_frees_the_carrier_eV": {"HSE06": 3.15, "DD-r²SCAN": 3.97, "HISS": 3.72, "r²SCAN": 2.94}, "direct_multiphonon_cross_section_at_300_K_cm²": {"HSE06": 8.8e-16, "DD-r²SCAN": 2.6e-14, "r²SCAN": 5.1e-15}, "its_range_among_the_hybrids_in_decades": 1.5, "in_HSE06": {"coupling_eV_per_u½Å": 0.043, "coupling_taken_at": "C_Si(-1)", "Sommerfeld_factor_at_300_K": 1.0, "coefficient_at_300_K_cm³_per_s": 1.2e-08, "cross_section_cm²": {"150 K": 6.7e-16, "450 K": 1.3e-15}, "its_activation_energy_near_300_K_eV": 0.02}}, "hole_capture": {"reaction": "C_Si(-1) + h⁺ → C_Si(0)", "centre": "attractive", "energy_released_eV": {"HSE06": 4.3, "DD-r²SCAN": 4.64, "HISS": 4.71, "r²SCAN": 3.54}, "barrier_on_the_curves_eV": {"HSE06": "not found, as too few points count", "DD-r²SCAN": "not found, as too few points count", "HISS": "not found, as too few points count"}, "Marcus's_barrier_eV": {"HSE06": 0.71, "DD-r²SCAN": 1.06, "HISS": 1.01, "r²SCAN": 0.49}, "emitted_light_eV": {"HSE06": 2.62, "DD-r²SCAN": 2.98, "HISS": 2.9, "r²SCAN": 2.05}, "its_width_at_0_K_eV": {"HSE06": 0.48, "DD-r²SCAN": 0.48, "HISS": 0.47, "r²SCAN": 0.48}, "absorbed_light_that_frees_the_carrier_eV": {"DD-r²SCAN": 6.66}, "doubts_on_the_cross_section": "An attractive centre often captures much faster through its hydrogen-like states.", "direct_multiphonon_cross_section_at_300_K_cm²": {"r²SCAN": 2.2e-24}, "in_HSE06": {"coupling_eV_per_u½Å": 0.029, "coupling_taken_at": "C_Si(-1)", "Sommerfeld_factor_at_300_K": 21.0}}, "agreement_between_methods": {"the_level_lies": {"in the gap's upper half": "HSE06, DD-r²SCAN, HISS and r²SCAN"}, "the_electron's_capture_is": {"not inverted": "HSE06, HISS and r²SCAN", "inverted": "DD-r²SCAN"}, "the_hole's_capture_is": {"inverted": "HSE06, DD-r²SCAN, HISS and r²SCAN"}, "range_of_λ_among_the_hybrids_as_percent_of_its_mean": 6}, "atoms_in_HSE06": {"orbital_that_takes_the_carrier": "By Löwdin's projections at x = 0.4 and one k-point, which can make like atoms differ, it has 41% on C1 (mostly p) and 17% on N3 (mostly p), and 2% on the half of the atoms that is furthest from the defect.", "bonds_and_near_distances_that_change_most_Å_from_0_to_-1": ["N3–C1 1.530 → 2.431", "Si1–N3 1.776 → 1.622", "Si5–N3 1.775 → 1.625", "N1–C1 1.518 → 1.441", "N4–C1 1.533 → 1.458", "N2–C1 1.530 → 1.457"], "columns": "atom | place at x = 0, in Å from the defect's middle | move to x = 1, in Å | moments at x = 0 and 1, in μB | Bader charges likewise", "nearest_atoms": ["C1 | 0.00 0.00 0.00 | -0.24 0.12 0.40 | 0.00 0.51 | 1.21 1.07", "N1 | -1.39 -0.62 0.00 | -0.08 0.03 0.12 | 0.00 0.07 | -1.88 -1.92", "N2 | 0.75 -0.41 1.27 | -0.06 0.01 0.12 | 0.00 0.05 | -1.88 -1.94", "N3 | 0.75 -0.41 -1.27 | 0.14 -0.20 -0.35 | 0.00 0.04 | -1.88 -2.28", "N4 | -0.17 1.52 0.00 | -0.05 0.02 0.10 | 0.00 0.05 | -1.90 -1.94", "Si1 | -0.02 -0.03 -2.82 | 0.07 -0.06 -0.07 | 0.00 0.01 | 3.18 3.19", "Si2 | -0.02 -0.03 2.82 | -0.02 0.02 0.09 | 0.00 0.04 | 3.18 3.18", "Si3 | -0.19 2.58 1.43 | -0.03 0.04 0.05 | 0.00 0.02 | 3.17 3.18", "Si4 | 2.37 -1.13 1.40 | -0.04 0.02 -0.04 | 0.00 0.02 | 3.18 3.17", "Si5 | 2.37 -1.13 -1.40 | 0.05 -0.05 -0.12 | 0.00 0.01 | 3.18 3.19", "N5 | 3.18 -0.64 -2.86 | 0.14 -0.09 -0.09 | 0.00 0.00 | -2.38 -2.40"]}, "curves_in_HSE06": {"columns": "x | Q in u½Å | the cell's energy in eV above its own minimum, of C_Si(0) | of C_Si(-1). Brackets mark a point that the curve leaves out, as one charge's electrons are changing their state there or before it, and a dash one that wasn't obtained.", "points": ["-0.42 | -1.38 | 2.682 | (4.016)", "-0.34 | -1.12 | 1.458 | (2.843)", "-0.25 | -0.80 | 0.619 | (2.033)", "-0.20 | -0.64 | 0.355 | (1.775)", "0.00 | 0.00 | 0.000 | (1.385)", "0.20 | 0.65 | 0.176 | (1.259)", "0.40 | 1.30 | 0.503 | 0.817", "0.60 | 1.96 | 0.833 | 0.365", "0.80 | 2.61 | 1.145 | 0.089", "1.00 | 3.26 | 1.473 | 0.000", "1.25 | 4.07 | 1.984 | 0.130", "1.54 | 5.01 | 2.839 | 0.592", "1.83 | 5.97 | 4.091 | 1.407", "2.13 | 6.94 | (5.756) | 2.612"]}, "host_crystal": {"primitive_cell_Å": ["0.0000 0.0000 -2.9061", "3.8027 -6.5865 0.0000", "-7.6055 0.0000 0.0000"], "supercell_matrix": [[0, 2, 1], [0, 1, -1], [-4, -1, 0]], "nearest_image_Å": 13.2, "means_over_directions_in_r²SCAN": {"optical_permittivity": 4.02, "static_permittivity": 7.75, "mean_longitudinal_optical_phonon_meV": 130}, "masses_of_one_band_and_valley_in_HSE06": {"electron": {"density_of_states": 0.71, "harmonic_mean": 0.47}, "hole": {"density_of_states": 1.0, "harmonic_mean": 0.96}}}, "notes_on_the_results": {"notes_with_values_in_HSE06_unless_they_name_another_method": ["C_Si(-1) is never the lowest charge (a negative U), by at least 0.05 eV: 0 and -2 are equal at 4.24 eV from the valence band's edge.", "In HSE06, DD-r²SCAN and HISS the carrier changes its orbital on the defect between the minima. The curves keep to one orbital, so barriers beyond that change are less sure."]}, "run_times": ["HSE06 relaxation and search for lower electronic states in our DFT code, 3 runs (168 atoms): 16 to 18 s each on one H100.", "HSE06 in our DFT code: both charges' relaxations, the points of both curves, and the searches for lower electronic states (168 atoms): 127 s on one H100.", "HSE06 relaxation of the perfect supercell, and band edges in the primitive cell, in our DFT code (168 atoms): 27 s on one H200.", "HSE06 electron–phonon couplings with the band edges in our DFT code (168 atoms): 104 s on one H100.", "DD-r²SCAN in our DFT code: both charges' relaxations, the points of both curves, and the searches for lower electronic states (168 atoms): 154 s on one H100.", "DD-r²SCAN relaxation of the perfect supercell, and band edges in the primitive cell, in our DFT code (168 atoms): 17 s on one H200.", "HISS in our DFT code: both charges' relaxations, the points of both curves, and the searches for lower electronic states (168 atoms): 216 s on one H100.", "HISS relaxation of the perfect supercell, and band edges in the primitive cell, in our DFT code (168 atoms): 37 s on one H200.", "r²SCAN in our DFT code: both charges' relaxations, the points of both curves, and the searches for lower electronic states (168 atoms): 360 s on 32 vCPUs (Intel Xeon).", "r²SCAN relaxation of the perfect supercell, and band edges in the primitive cell, in our DFT code (168 atoms): 12 s on 32 vCPUs (AMD EPYC)."]}